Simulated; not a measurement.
{"series": "H on the dangling bonds in a stack of SiO₂ on diamond(111)", "what_changes": "the site", "about": "These values are gathered from the members' own records, and the series may have further members that aren't given here. A pair of members is compared in the methods that have both. The methods disagree on it if two put it in opposite orders, each by more than any stated margin, and it's otherwise too close to tell if one is within that margin. Signs are counted likewise. A percentage is null where the mean size is within the margin. Agreement between methods doesn't show that they're right.", "quantities": [{"quantity": "the binding energy against the free atoms or radicals, in eV, with the Fermi level at mid-gap in diamond", "methods_and_checks": ["Plane-wave PAW DFT, with waves that fade out about a cutoff of 510 eV and end at 561, the one k-point (¼, ¼, ¼) and 0.01 eV of Gaussian smearing. The meta-GGA r²SCAN and the screened hybrid HSE06 each relaxed all the atoms, at a fixed lattice. The learned potential PET-MAD proposed the forms. Each defect is in its lowest held charge, and a group such as OH is whole unless a note says otherwise. A layer's band edges are calculated apart, in the same functional on a k-mesh, and lined up by the potential at its inner atoms. They are the bulk material's, and lack a thin layer's confinement, though a monolayer's are those of the lone sheet. A crystal's have r²SCAN's shift from spin–orbit coupling, which nothing else has, and a glass's lie in the tails of its bands. Against 10 measured activation energies of H₂'s reaction with dangling bonds and of the H's loss, with zero-point terms, HSE06 was 0.35 eV off on average (16% of their size). That missed our marks, but beat predicting no change between like cases. The others' mean misses were: HISS 0.36 eV (17%), r²SCAN 0.39 eV (18%). At the Si and Ge of a channel, its barriers counted from H₂ in the gas were on average 0.33 eV too low (21%), and its energies to free an H atom 0.48 eV too high (18%). Some of the measured barriers count from H₂ dissolved in the oxide, which could move that first error by 0.1 eV (6%) either way. Those are all in Si, SiGe, SiC or SiO₂, and no other material's, passivant's or step's energy was checked. r²SCAN's anharmonic X–H stretches were on average 2.6% from 12 measured ones, some of them on free surfaces. That failed our check, as it did no better between like cases than predicting no change. Against 10 measured levels of dangling bonds at Si and SiC under SiO₂, HSE06 was 0.58 eV off on average (28% of the gap). That failed our check, as it did no better between like cases than predicting no change. On Si its +1/0 levels were on average 0.31 eV too low (28%), and its 0/−1 levels 0.13 eV too high (12%). On SiC those of a C adatom over a second-layer C, which may not be the measured centre, were 2.01 eV too high (62%). On the hollow site, which was tried afterwards, its +1/0 level was 0.43 eV too low (13%), and its 0/−1 level 0.92 eV too high (28%). Against 46 measured levels of main-group defects in bulk crystals, placed in the middle of such stacks' channels, HSE06 gave a value for 43, and was 0.13 eV off on average (7% of the gap). That missed our marks, but beat predicting no change between like cases. Against 24 measured levels of transition metals placed likewise, HSE06 was 0.18 eV off on average (13% of the gap). That passed our check. Against 9 measured levels in insulators, which are less surely assigned, HSE06 gave a value for 7, and was 0.54 eV off on average (8% of the insulator's calculated gap), mostly too low. That missed our marks, but beat predicting no change between like cases. Against 36 measured valence offsets at insulators, HSE06 was 0.73 eV off on average (36% of their size), mostly too low. That missed our marks, but beat predicting no change between like cases. HSE06's isotropic hyperfine couplings were a median of 22% from 9 measured ones. That missed our marks, but beat predicting no change between like cases."], "members": [{"member": "a dangling bond on C, backed by three C, at H201, 0.9 Å into the diamond from interface 1, diamond(111) under SiO₂", "HSE06": 4.51, "HISS": 4.55, "r²SCAN": 4.47}, {"member": "a dangling bond on C, backed by three C, at H203, 0.9 Å into the diamond from interface 2, diamond(111) under SiO₂", "HSE06": 4.49, "HISS": 4.53, "r²SCAN": 4.45}, {"member": "a dangling bond on C, backed by three C, at H204, 0.9 Å into the diamond from interface 2, diamond(111) under SiO₂", "HSE06": 4.51, "HISS": 4.55, "r²SCAN": 4.47}], "agreement": {"margin": 0.05, "all methods": {"on_each_member's_sign": {"agree": 3, "disagree": 0}, "on_each_pair's_order": {"agree": 0, "disagree": 0, "too_close_to_tell": 3}}, "HISS against HSE06": {"on_each_member's_sign": {"agree": 3, "disagree": 0}, "on_each_pair's_order": {"agree": 0, "disagree": 0, "too_close_to_tell": 3}, "mean_difference": 0.04, "mean_absolute_difference_as_percent_of_the_mean_size": 0.9, "mean_absolute_difference_in_changes_between_members_as_percent_of_their_mean_size": null}, "r²SCAN against HSE06": {"on_each_member's_sign": {"agree": 3, "disagree": 0}, "on_each_pair's_order": {"agree": 0, "disagree": 0, "too_close_to_tell": 3}, "mean_difference": -0.04, "mean_absolute_difference_as_percent_of_the_mean_size": 0.9, "mean_absolute_difference_in_changes_between_members_as_percent_of_their_mean_size": null}}}, {"quantity": "the energy that passivation takes up, in eV, with atoms exchanged with their elements and the Fermi level at mid-gap in diamond", "methods_and_checks": ["Plane-wave PAW DFT, with waves that fade out about a cutoff of 510 eV and end at 561, the one k-point (¼, ¼, ¼) and 0.01 eV of Gaussian smearing. The meta-GGA r²SCAN and the screened hybrid HSE06 each relaxed all the atoms, at a fixed lattice. The learned potential PET-MAD proposed the forms. Each defect is in its lowest held charge, and a group such as OH is whole unless a note says otherwise. A layer's band edges are calculated apart, in the same functional on a k-mesh, and lined up by the potential at its inner atoms. They are the bulk material's, and lack a thin layer's confinement, though a monolayer's are those of the lone sheet. A crystal's have r²SCAN's shift from spin–orbit coupling, which nothing else has, and a glass's lie in the tails of its bands. Against 10 measured activation energies of H₂'s reaction with dangling bonds and of the H's loss, with zero-point terms, HSE06 was 0.35 eV off on average (16% of their size). That missed our marks, but beat predicting no change between like cases. The others' mean misses were: HISS 0.36 eV (17%), r²SCAN 0.39 eV (18%). At the Si and Ge of a channel, its barriers counted from H₂ in the gas were on average 0.33 eV too low (21%), and its energies to free an H atom 0.48 eV too high (18%). Some of the measured barriers count from H₂ dissolved in the oxide, which could move that first error by 0.1 eV (6%) either way. Those are all in Si, SiGe, SiC or SiO₂, and no other material's, passivant's or step's energy was checked. r²SCAN's anharmonic X–H stretches were on average 2.6% from 12 measured ones, some of them on free surfaces. That failed our check, as it did no better between like cases than predicting no change. Against 10 measured levels of dangling bonds at Si and SiC under SiO₂, HSE06 was 0.58 eV off on average (28% of the gap). That failed our check, as it did no better between like cases than predicting no change. On Si its +1/0 levels were on average 0.31 eV too low (28%), and its 0/−1 levels 0.13 eV too high (12%). On SiC those of a C adatom over a second-layer C, which may not be the measured centre, were 2.01 eV too high (62%). On the hollow site, which was tried afterwards, its +1/0 level was 0.43 eV too low (13%), and its 0/−1 level 0.92 eV too high (28%). Against 46 measured levels of main-group defects in bulk crystals, placed in the middle of such stacks' channels, HSE06 gave a value for 43, and was 0.13 eV off on average (7% of the gap). That missed our marks, but beat predicting no change between like cases. Against 24 measured levels of transition metals placed likewise, HSE06 was 0.18 eV off on average (13% of the gap). That passed our check. Against 9 measured levels in insulators, which are less surely assigned, HSE06 gave a value for 7, and was 0.54 eV off on average (8% of the insulator's calculated gap), mostly too low. That missed our marks, but beat predicting no change between like cases. Against 36 measured valence offsets at insulators, HSE06 was 0.73 eV off on average (36% of their size), mostly too low. That missed our marks, but beat predicting no change between like cases. HSE06's isotropic hyperfine couplings were a median of 22% from 9 measured ones. That missed our marks, but beat predicting no change between like cases."], "members": [{"member": "a dangling bond on C, backed by three C, at H201, 0.9 Å into the diamond from interface 1, diamond(111) under SiO₂", "HSE06": -2.25, "HISS": -2.29, "r²SCAN": -2.14}, {"member": "a dangling bond on C, backed by three C, at H203, 0.9 Å into the diamond from interface 2, diamond(111) under SiO₂", "HSE06": -2.23, "HISS": -2.27, "r²SCAN": -2.12}, {"member": "a dangling bond on C, backed by three C, at H204, 0.9 Å into the diamond from interface 2, diamond(111) under SiO₂", "HSE06": -2.25, "HISS": -2.29, "r²SCAN": -2.14}], "agreement": {"margin": 0.05, "all methods": {"on_each_member's_sign": {"agree": 3, "disagree": 0}, "on_each_pair's_order": {"agree": 0, "disagree": 0, "too_close_to_tell": 3}}, "HISS against HSE06": {"on_each_member's_sign": {"agree": 3, "disagree": 0}, "on_each_pair's_order": {"agree": 0, "disagree": 0, "too_close_to_tell": 3}, "mean_difference": -0.04, "mean_absolute_difference_as_percent_of_the_mean_size": 1.8, "mean_absolute_difference_in_changes_between_members_as_percent_of_their_mean_size": null}, "r²SCAN against HSE06": {"on_each_member's_sign": {"agree": 3, "disagree": 0}, "on_each_pair's_order": {"agree": 0, "disagree": 0, "too_close_to_tell": 3}, "mean_difference": 0.11, "mean_absolute_difference_as_percent_of_the_mean_size": 4.9, "mean_absolute_difference_in_changes_between_members_as_percent_of_their_mean_size": null}}}]}